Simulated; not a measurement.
{"formula": "K3Dy2YTe6", "space_group": "C2/m", "property": "vacancy", "of": {"defect": "K vacancy", "site": ["K", "4g", 0, 0.3335, 0], "charge": 0}, "method": {"name": "r²SCAN+rVV10 supercell, relaxed in a fixed cell", "program": "our DFT code", "known_error": "In 25 pure metals the vacancy's energy was 0.3 eV from the measured one on average and up to 1.1 eV off, and five vacancies other than O's in compounds with a gap were 0.2 to 1.1 eV too low; no alloy or metallic compound was checked, and of magnetic compounds only two oxides, whose O vacancies were 0.3 and 0.9 eV too high."}, "notes": ["It is in a supercell of 60 atoms that repeats every 13.1 Å.", "The 4f electrons of Dy are held in the core, so a vacancy's electrons or holes can't change their number here. If they do in the real crystal, the vacancy takes less energy.", "In the compound the chemical potential of K is at most its element's, and wherever it is lower, the vacancy costs less by as much.", "This functional tends to spread holes that may really be localised, with a distortion and a deep level, and no starting structure was made to localise a single one.", "Only the neutral defect was calculated, though in a crystal with a gap a charged one may cost less.", "An element's sites are numbered in the order in which the structure lists them.", "The values leave out spin–orbit coupling.", "The remaining notes are on the crystal's structure and ground state.", "Dy is calculated as trivalent, with its 4f electrons held in the core, so their moment and levels are left out. Its PAW file is pslibrary's, regenerated with an added f projector that was set by agreement with VASP.", "The gap in r²SCAN+rVV10 is typically 20 to 30% too narrow, by our tests.", "With spin–orbit coupling a gap in r²SCAN+rVV10 is usually too narrow, so it needn't be nearer the real one than the gap without.", "The ground state's values with spin–orbit coupling are our DFT code's without it, plus the changes that VASP finds in r²SCAN, since our DFT code can't add it with our PAW files that hold 4f electrons in the core."], "caution": "The crystal's structure or ground state is in some doubt; see the notes after the results.", "values": {"formation_energy_with_its_atom_put_in_its_element_eV": 3.1, "the_same_with_no_atom_moved_eV": 3.17, "element_as": "bcc K (space group Im-3m)", "change_of_net_moment_without_4f_moments_muB": null}, "structure": {"cell": {"a": 7.717, "b": 13.366, "c": 8.498, "beta": 107.62}, "sites": [["K", "2a", 0, 0, 0], ["K", "4g", 0, 0.3335, 0], ["Dy", "4h", 0, 0.1667, 0.5], ["Y", "2d", 0, 0.5, 0.5], ["Te", "4i", 0.2365, 0, 0.7115], ["Te", "8j", 0.2375, 0.333, 0.7116]], "relaxed_in": "r²SCAN+rVV10", "starting_structure": "a calculated one from the Alexandria database"}, "ground_state": {"method": "r²SCAN+rVV10", "program": "our DFT code", "energy_above_hull_meV_per_atom": 0, "magnetic_order_without_4f_moments": "none"}, "notes_on_the_results": {"notes": ["Of the sites that DFT relaxed, the cheapest is K2.", "Relaxing moves the nearest atoms: 6 Te by under 0.01 Å.", "It has no moment in this cell, where both spins share an odd number of electrons equally, though a lone vacancy would have at least one unpaired. The crystal's gap in r²SCAN+rVV10 is 1.56 eV, and the vacancy leaves 1.0 holes in the valence band or near it. Electrons or holes crowd the band of so small a cell, and an estimate of that, 0.05 eV, has been taken off the energy.", "A learned potential (PET-OMat) gave DFT its first guesses, and found no other low minimum by pushing the atoms around this vacancy. Also relaxed: K1, at the same energy (its largest move is K's 0.11 Å).", "The remaining notes are on the crystal's structure and ground state.", "The ground state's band edges weren't searched for again with spin–orbit coupling, so its gap with that may be too wide."]}, "run_times": {"this_property": ["The learned potential PET-OMat, relaxations of a supercell with a vacancy (59 atoms, 2 defect positions): 40 s on 16 vCPUs (AMD EPYC).", "Our DFT code, r²SCAN+rVV10 relaxation in a fixed cell, 3 runs (4 k-points): from 20 s (59 atoms, 5 steps) to 22 s (60 atoms, 4 steps) on 16 vCPUs (AMD EPYC), summing to 64 s.", "Our DFT code, r²SCAN+rVV10 single point, 8 runs (59 atoms): from 16 s to 67 s (both of those: 4 k-points) on 16 vCPUs, summing to 3.9 min.", "Our DFT code, r²SCAN+rVV10 single point, 2 runs (12 atoms): 17 s (20 k-points) and 25 s (40 k-points) on 4 vCPUs (Intel Xeon).", "Together these used 93 vCPU-minutes.", "Its runs, timed or not, include those on the perfect crystal, but not any shared ones behind its element's energy."]}}